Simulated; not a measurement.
{"formula": "Y2Ni3PdGa4", "space_group": "P-4m2", "property": "Bader charges", "method": {"name": "r²SCAN, with Bader's analysis of the density", "program": "our DFT code", "known_error": "In our tests on over 100 crystals, our DFT code's and VASP's mean charges of an element differed by 0.01 e in the median, and by about 0.3 e at most, in perchlorates, where our DFT code's match a calculation with all the electrons."}, "notes": ["Sites are numbered by element in the order of the structure's list, and are given only where an element's atoms differ by 0.05 e or more.", "A Bader charge is not an oxidation state: in a salt it's usually smaller, and in an alloy it also counts how the atoms share the space.", "Our own script averages the atoms' charges, and gives any maximum of the density on a bond between two like atoms of a non-metal or metalloid to those atoms.", "Electrons between the atoms, as in an electride, count as an atom's unless the density has a maximum there."], "structure": {"cell": {"a": 4.003, "c": 10.272}, "sites": [["Y", "2g", 0, 0.5, 0.2635], ["Ni", "1a", 0, 0, 0], ["Ni", "2g", 0, 0.5, 0.632], ["Pd", "1b", 0.5, 0.5, 0], ["Ga", "1c", 0.5, 0.5, 0.5], ["Ga", "1d", 0, 0, 0.5], ["Ga", "2g", 0, 0.5, 0.8596]], "relaxed_in": "r²SCAN", "starting_structure": "a calculated one from the Alexandria database"}, "values": {"mean_charges_e": {"Y": 1.75, "Ni": -0.73, "Pd": -0.84, "Ga": -0.12}, "charges_of_unlike_sites_e": {"Ni1": -0.34, "Ni2": -0.92}, "mean_basin_volumes_Å3": {"Y": 15.4, "Ni": 16.3, "Pd": 20.4, "Ga": 16.2}}, "ground_state": {"method": "r²SCAN", "program": "our DFT code", "energy_above_hull_meV_per_atom": 19, "magnetic_order": "none"}, "run_times": {"this_property": ["Our DFT code, r²SCAN single point with Bader charges (10 atoms, 576 k-points): 55 s on 4 vCPUs (AMD EPYC)."]}}